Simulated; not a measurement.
{"formula": "SiC", "crystal": "3C-SiC", "space_group": "F-43m", "property": "how much a point defect lowers the lattice thermal conductivity", "of": {"defect": "Pt on C's site", "site": "4c (0.25, 0.25, 0.25)", "charge": 0, "unpaired_electrons": 0, "guest's_distance_from_that_site_in_r²SCAN_Å": 0.44, "masses_amu": {"Pt": 195.1, "C": 12.0}, "1e20_per_cm3_as_percent_of_the_atoms": 0.1}, "series": ["Defects on C's site in 3C-SiC, at a charge of 0, as scatterers of heat", "Pt on C's site in 3C-SiC, at each charge, as a scatterer of heat", "Pt on C's site in different crystals, at a charge of 0, as a scatterer of heat"], "method": {"programs": "VASP 6.6.1 for the forces, phono3py 4.13 for three-phonon scattering and the Boltzmann equation, FourPhonon 1.3 for four-phonon scattering, and our own scripts for the sum over the three lowest branches, isotope scattering (by Tamura's formula), relaxations, force constants and T-matrix", "steps": ["The defect's spin and starting structure were taken from a separate search of ours in VASP, among several structures. By that search's energies in r²SCAN, set against HSE06's band edges, this is its stable charge for Fermi levels from 2.13 to 2.23 eV above the valence-band top, in a gap of 2.23 eV.", "It was relaxed in r²SCAN in supercells of 64 and 216 sites, and from r²SCAN's structure in HSE06 and in PBEsol in 64, each at that method's own lattice constants. Since one k-point can distort a defect in the small supercell, r²SCAN relaxed it there with 4 symmetric ones, and the force that one alone then leaves was taken out of the other two methods' relaxations. Its distances and stretching constants are given for the large supercell in r²SCAN, and for the small one in the other two.", "In each of those, force constants were calculated for the guest and its first neighbours, and for any far-moved or spin-bearing atoms and their neighbours, by moves of ±0.02 Å, with symmetry used for equivalent atoms. In r²SCAN's small supercell that was done for the nearest 17 atoms, out to about the second neighbours, and every method takes the outer ones' part from there. HSE06 and PBEsol take the change from the small supercell to the large one from r²SCAN. Further out, to about 8 Å, the change in the force constants comes from the defect's strain and the pure crystal's third-order constants.", "Each phonon's rate of scattering is the T-matrix's, which holds to all orders for one defect in an endless crystal (after Mingo and others, 2010). It's averaged over the defect's orientations, multiplied by the concentration, and added to the phonon's other rates. A rate that is given for a frequency is a weighted mean over the phonons within about 12% of it, each scaled to it as the fourth power (or within about 20% and as the square, for the pure crystal's). So near a sharp resonance it can be far from the rate at that very frequency. Mass and bonds interfere, so their separate parts don't add up to the whole. A resonance here is a frequency at which one scattering channel's phase shift rises through an odd multiple of π/2, where that channel scatters as strongly as it can. It may be sharp or very broad, and is counted only if the shift goes on by at least 0.1π before it falls back. The shifts are found with the crystal's spectrum smoothed over about 0.2% of its highest frequency, so a resonance that needs a sharper feature of that spectrum, such as a flat band's edge, isn't counted. In 200 tests on coarser grids of frequencies and wavevectors, 96% gave the same result within 3%. In the others the lowest resonance moved by up to 60%, or was found on only one grid.", "The pure crystal was relaxed in each method, at 0 K and with no thermal expansion. HSE06's was relaxed in r²SCAN with the hybrid's change in the forces and stress added, as found in a supercell of 64 atoms.", "Its harmonic force constants come from moving each atom by ±0.02 Å, in r²SCAN in a supercell of 216 atoms. HSE06's and PBEsol's are those, plus the method's own difference from r²SCAN in 64 atoms. Each supercell has one k-point, away from Γ, and a cutoff of 420 eV. The dipoles' long-range part has VASP's Born charges in PBEsol, and the electronic permittivity in r²SCAN from our DFT code. It's multiplied by 1.02 in HSE06 and 0.92 in PBEsol, as fitted to their distant force constants.", "Its third- and fourth-order constants were fitted to the forces in small, randomly shaken supercells, in r²SCAN and in PBEsol. HSE06 has no fit of its own. It takes r²SCAN's, with the third order multiplied by 1.02, the ratio of the two methods' cubic forces in one shaken supercell.", "The conductivity is the lattice's alone, with three-phonon, four-phonon and natural isotope scattering, and is a mean over directions unless one is named. Relaxation times were summed over a mesh of 29,791 wavevectors, except in the three lowest branches, which our own script summed over 6,000 distinct ones that crowd towards Γ. There the three- and four-phonon rates are interpolated, with the three-phonon ones near Γ calculated on meshes two and four times as fine. For longer waves than were calculated, both are taken to fall as the square of the frequency. What the full solution of the Boltzmann equation adds to the relaxation times' result was taken from a mesh of 9,261 wavevectors, and the tunnelling between branches was added."], "known_error": "This method missed our pass mark against measurements at 300 K. For 11 impurities that give few free carriers, r²SCAN's added thermal resistivity is typically off by a factor of 1.6, either way, where the mark was 1.5. The worst three are off by 2.5 to 3, and the conductivity itself typically by 22%. Of 21 pairs of their samples that differ clearly, 15 are in the right order. A twelfth impurity gave no result. The change in the force constants is cut off beyond the nearest atoms, in every method alike. Against r²SCAN's own forces for a frozen sound wave, on ten dopants, that put the bonds' part of the scattering off by about 10% in the middle of the acoustic band, and by a typical factor of 1.5 (2.7 at worst) at the lowest frequencies tested, either way. Against published calculations of 12 defects, r²SCAN's added resistivity is within 40% for nine. For three shallow dopants it's about two to four times smaller than theirs, which we haven't explained."}, "results": {"r²SCAN": {"mean_conductivity_at_300_K_W_per_m_K": {"pure": 477, "1e17 per cm³": 472, "1e18 per cm³": 443, "1e19 per cm³": 330, "1e20 per cm³": 129, "1e21 per cm³": 28.0}, "defects_per_cm3_that_lower_it_by": {"a tenth": 1.6e+18, "half": 2.8e+19}, "with_1e20_defects_per_cm3": {"fall_at_300_K_percent": 73, "added_thermal_resistivity_at_300_K_m_K_per_kW": 5.6, "conductivity_at_300_K_with_part_of_the_scattering_W_per_m_K": {"the change of mass alone": 145, "the change of the bonds alone": 256}, "other_conductivities_W_per_m_K": {"at 200 K": {"pure": 921, "with_defects": 151}, "at 400 K": {"pure": 317, "with_defects": 113}, "at 600 K": {"pure": 190, "with_defects": 89.3}, "with boundaries that limit free paths to 20 nm, at 300 K": {"pure": 37.9, "with_defects": 28.4}, "with boundaries that limit free paths to 100 nm, at 300 K": {"pure": 115, "with_defects": 58.6}, "with boundaries that limit free paths to 1000 nm, at 300 K": {"pure": 282, "with_defects": 86.3}}, "below_which_half_of_the_heat_is_carried_by_relaxation_times_at_300_K": {"frequency_THz": {"pure": 5.7}, "free_path_nm": {"pure": 470}}, "mean_scattering_rates_of_phonons_at_300_K_per_ns": {"2 THz": {"by_the_defects": 7.3, "by_their_mass_alone": 4.7, "by_their_bonds_alone": 0.13, "in_the_pure_crystal": 1.9}, "3 THz": {"by_the_defects": 610, "by_their_mass_alone": 66, "by_their_bonds_alone": 0.78, "in_the_pure_crystal": 9.2}, "4 THz": {"by_the_defects": 200, "by_their_mass_alone": 860, "by_their_bonds_alone": 3.3, "in_the_pure_crystal": 8.1}, "6 THz": {"by_the_defects": 67, "by_their_mass_alone": 130, "by_their_bonds_alone": 47, "in_the_pure_crystal": 25}, "8 THz": {"by_the_defects": 110, "by_their_mass_alone": 65, "by_their_bonds_alone": 160, "in_the_pure_crystal": 28}, "12 THz": {"by_the_defects": 130, "by_their_mass_alone": 79, "by_their_bonds_alone": 98, "in_the_pure_crystal": 100}}}, "lowest_resonance": {"frequency_THz": 3.1}, "the_guest's_neighbours": [{"to": "3 Si", "distance_Å": 2.25, "stretching_constant_eV_per_Å2": 13.5}, {"to": "1 Si", "distance_Å": 2.3, "stretching_constant_eV_per_Å2": 12.1}], "C's_neighbours_in_the_pure_crystal": [{"to": "4 Si", "distance_Å": 1.89, "stretching_constant_eV_per_Å2": 10.0}], "principal_stiffnesses_against_moving_that_atom_alone_eV_per_Å2": {"Pt": [21.0, 21.0, 25.9], "C in the pure crystal": [25.4, 25.4, 25.4]}}, "HSE06": {"mean_conductivity_at_300_K_W_per_m_K": {"pure": 517, "1e17 per cm³": 512, "1e18 per cm³": 480, "1e19 per cm³": 352, "1e20 per cm³": 134, "1e21 per cm³": 28.8}, "defects_per_cm3_that_lower_it_by": {"a tenth": 1.6e+18, "half": 2.6e+19}, "with_1e20_defects_per_cm3": {"fall_at_300_K_percent": 74, "added_thermal_resistivity_at_300_K_m_K_per_kW": 5.6, "conductivity_at_300_K_with_part_of_the_scattering_W_per_m_K": {"the change of mass alone": 151, "the change of the bonds alone": 263}, "other_conductivities_W_per_m_K": {"at 200 K": {"pure": 986, "with_defects": 155}, "at 400 K": {"pure": 344, "with_defects": 117}, "at 600 K": {"pure": 207, "with_defects": 93.7}, "with boundaries that limit free paths to 20 nm, at 300 K": {"pure": 39.1, "with_defects": 29.2}, "with boundaries that limit free paths to 100 nm, at 300 K": {"pure": 121, "with_defects": 60.6}, "with boundaries that limit free paths to 1000 nm, at 300 K": {"pure": 305, "with_defects": 89.7}}, "below_which_half_of_the_heat_is_carried_by_relaxation_times_at_300_K": {"frequency_THz": {"pure": 5.8}, "free_path_nm": {"pure": 510}}, "mean_scattering_rates_of_phonons_at_300_K_per_ns": {"2 THz": {"by_the_defects": 7.6, "by_their_mass_alone": 4.7, "by_their_bonds_alone": 0.14, "in_the_pure_crystal": 1.9}, "3 THz": {"by_the_defects": 690, "by_their_mass_alone": 65, "by_their_bonds_alone": 0.87, "in_the_pure_crystal": 8.5}, "4 THz": {"by_the_defects": 170, "by_their_mass_alone": 840, "by_their_bonds_alone": 3.7, "in_the_pure_crystal": 7.4}, "6 THz": {"by_the_defects": 68, "by_their_mass_alone": 130, "by_their_bonds_alone": 53, "in_the_pure_crystal": 22}, "8 THz": {"by_the_defects": 120, "by_their_mass_alone": 66, "by_their_bonds_alone": 160, "in_the_pure_crystal": 28}, "12 THz": {"by_the_defects": 130, "by_their_mass_alone": 78, "by_their_bonds_alone": 99, "in_the_pure_crystal": 91}}}, "lowest_resonance": {"frequency_THz": 3.2}, "the_guest's_neighbours": [{"to": "3 Si", "distance_Å": 2.25, "stretching_constant_eV_per_Å2": 13.6}, {"to": "1 Si", "distance_Å": 2.28, "stretching_constant_eV_per_Å2": 12.7}], "C's_neighbours_in_the_pure_crystal": [{"to": "4 Si", "distance_Å": 1.88, "stretching_constant_eV_per_Å2": 10.5}], "principal_stiffnesses_against_moving_that_atom_alone_eV_per_Å2": {"Pt": [20.2, 20.2, 26.4], "C in the pure crystal": [26.1, 26.1, 26.1]}}, "PBEsol": {"mean_conductivity_at_300_K_W_per_m_K": {"pure": 463, "1e17 per cm³": 458, "1e18 per cm³": 432, "1e19 per cm³": 321, "1e20 per cm³": 124, "1e21 per cm³": 27.0}, "defects_per_cm3_that_lower_it_by": {"a tenth": 1.7e+18, "half": 2.8e+19}, "with_1e20_defects_per_cm3": {"fall_at_300_K_percent": 73, "added_thermal_resistivity_at_300_K_m_K_per_kW": 5.9, "conductivity_at_300_K_with_part_of_the_scattering_W_per_m_K": {"the change of mass alone": 139, "the change of the bonds alone": 228}, "other_conductivities_W_per_m_K": {"at 200 K": {"pure": 892, "with_defects": 146}, "at 400 K": {"pure": 306, "with_defects": 108}, "at 600 K": {"pure": 182, "with_defects": 85.5}, "with boundaries that limit free paths to 20 nm, at 300 K": {"pure": 37.5, "with_defects": 28.1}, "with boundaries that limit free paths to 100 nm, at 300 K": {"pure": 113, "with_defects": 58.1}, "with boundaries that limit free paths to 1000 nm, at 300 K": {"pure": 279, "with_defects": 85.9}}, "below_which_half_of_the_heat_is_carried_by_relaxation_times_at_300_K": {"frequency_THz": {"pure": 5.5}, "free_path_nm": {"pure": 510}}, "mean_scattering_rates_of_phonons_at_300_K_per_ns": {"2 THz": {"by_the_defects": 13, "by_their_mass_alone": 5.7, "by_their_bonds_alone": 0.18, "in_the_pure_crystal": 2.6}, "3 THz": {"by_the_defects": 890, "by_their_mass_alone": 96, "by_their_bonds_alone": 1.2, "in_the_pure_crystal": 8.7}, "4 THz": {"by_the_defects": 90, "by_their_mass_alone": 820, "by_their_bonds_alone": 5.5, "in_the_pure_crystal": 7.2}, "6 THz": {"by_the_defects": 67, "by_their_mass_alone": 110, "by_their_bonds_alone": 150, "in_the_pure_crystal": 25}, "8 THz": {"by_the_defects": 120, "by_their_mass_alone": 65, "by_their_bonds_alone": 140, "in_the_pure_crystal": 32}, "12 THz": {"by_the_defects": 140, "by_their_mass_alone": 95, "by_their_bonds_alone": 96, "in_the_pure_crystal": 100}}}, "lowest_resonance": {"frequency_THz": 2.7}, "the_guest's_neighbours": [{"to": "3 Si", "distance_Å": 2.26, "stretching_constant_eV_per_Å2": 13.3}, {"to": "1 Si", "distance_Å": 2.29, "stretching_constant_eV_per_Å2": 12.7}], "C's_neighbours_in_the_pure_crystal": [{"to": "4 Si", "distance_Å": 1.89, "stretching_constant_eV_per_Å2": 10.1}], "principal_stiffnesses_against_moving_that_atom_alone_eV_per_Å2": {"Pt": [19.5, 19.5, 24.8], "C in the pure crystal": [24.3, 24.3, 24.3]}}}, "agreement": "At 300 K, 1e20 of these defects per cm³ lower the mean conductivity by 73% in r²SCAN, 74% in HSE06 and 73% in PBEsol. So the methods agree closely on the added resistivity, whose largest value is 1.06 times the smallest. Beside that of the C that it replaces, the guest's mean stiffness is 11% lower in r²SCAN, 15% lower in HSE06 and 12% lower in PBEsol. In every method the change of mass alone scatters more than that of the bonds. The lowest resonance is at 3.1 THz in r²SCAN, 3.2 THz in HSE06 and 2.7 THz in PBEsol.", "structure": {"host": {"cell_in_Å": {"r²SCAN": {"a": 4.354}, "HSE06": {"a": 4.344}, "PBEsol": {"a": 4.358}}, "sites_in_r²SCAN": [["Si", "4a", 0.0, 0.0, 0.0], ["C", "4c", 0.25, 0.25, 0.25]], "starting_structure": "a measured one from the Crystallography Open Database"}, "the_guest's_place_in_r²SCAN_as_fractions_of_the_cell": [0.193, 0.308, 0.307], "nearby_atoms_in_r²SCAN_in_Å_from_the_guest_with_x_along_a_and_y_in_the_plane_of_a_and_b": [["Pt", 0.0, 0.0, 0.0], ["Si", -0.93, -1.45, -1.45], ["Si", 1.45, 0.93, -1.45], ["Si", 1.45, -1.45, 0.93], ["Si", -1.33, 1.32, 1.33], ["C", -1.97, 1.97, -0.32], ["C", 0.32, 1.97, 1.97], ["C", -1.97, -0.32, 1.97], ["C", 2.47, 1.95, -0.26], ["C", 0.26, 1.95, -2.47], ["C", -1.95, -2.47, -0.26], ["C", -1.95, -0.26, -2.47], ["C", 2.47, -0.26, 1.95], ["C", 0.26, -2.47, 1.95]]}, "notes": {"on all the methods": ["These values are for this defect alone, spread at random, with no clusters or precipitates. The higher concentrations may be far more than the crystal can dissolve.", "Spin–orbit coupling is left out.", "In r²SCAN, the added resistivity at 1e20 per cm³ changes by 8.3% without the finest mesh of wavevectors, by relaxation times, and by 0.44% if the second neighbours' own force constants come from the strain alone.", "In the small supercell, one k-point leaves a force of up to 0.26 eV/Å in r²SCAN on the structure that was relaxed with several. So the defect feels its periodic images strongly there, and the other methods' differences from r²SCAN are less sure.", "The pure crystal's own force constants and scattering rates were calculated once beforehand, in 93 core-hours, which the runs below leave out."], "on PBEsol": ["Left free, it lost some of the symmetry of r²SCAN's structure in the small supercell, but gained only 1 meV by that. The single k-point lacks that symmetry too and is the likely cause, so it was relaxed again with the symmetry held, and that is the structure used."]}, "run_times": ["r²SCAN relaxation in VASP, 2 runs (64 to 216 atoms): 282 to 658 s each on 32 vCPUs (AMD EPYC, Intel Xeon).", "r²SCAN relaxation in VASP (64 atoms): 42 s on 16 vCPUs (AMD EPYC).", "r²SCAN force constants in VASP (64 atoms): 782 s on 16 vCPUs (AMD EPYC).", "the change in the force constants, and the supercell's stability, 4 runs: 2 to 3 s each on 4 vCPUs (AMD EPYC).", "r²SCAN force constants in VASP, 4 runs (216 atoms): 627 to 1,261 s each on 32 vCPUs (AMD EPYC, Intel Xeon).", "the T-matrix, and the Boltzmann equation in phono3py, 3 runs: 321 to 335 s each on 16 vCPUs (AMD EPYC, Intel Xeon).", "the scattering's phase shifts, for any resonances, 3 runs: 75 to 93 s each on 16 vCPUs (Intel Xeon).", "HSE06 relaxation in VASP (64 atoms): 232 s on 16 vCPUs (Intel Xeon).", "HSE06 force constants in VASP (64 atoms): 1,119 s on 16 vCPUs (AMD EPYC).", "PBEsol relaxation in VASP, 2 runs (64 atoms): 68 to 70 s each on 16 vCPUs (AMD EPYC, Intel Xeon).", "PBEsol force constants in VASP (64 atoms): 243 s on 16 vCPUs (AMD EPYC)."]}